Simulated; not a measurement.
{"formula": "Y4Ru2Au", "space_group": "R-3m", "property": "plasma frequency and Fermi velocity", "method": {"name": "r²SCAN", "program": "The DFT code and BoltzTraP2 26.3.1", "known_error": "In our tests on 28 metals, its plasma frequencies missed the measured ones by 13% in the median and were mostly too high, most of all in the magnets Fe and FeSn, at 1.7 and 2.6 times the measured."}, "notes": ["BoltzTraP2 interpolated the bands from 1030 irreducible k-points. The sums over the Fermi surface are at 300 K, without spin–orbit coupling. The plasma frequency is Drude's, unscreened. All electrons are taken to have one mean free path λ, which isn't calculated. Correlations that make electrons heavier are left out."], "values": {"plasma_frequency_eV": 3.18, "rms_fermi_velocity_1e5_m_per_s": 4.16, "resistivity_times_mean_free_path_1e-16_ohm_m2": 21.0, "lowest_plasma_frequency_eV": 2.92, "highest_plasma_frequency_eV": 3.3, "resistivity_times_mean_free_path_along_best_axis_1e-16_ohm_m2": 19.8, "resistivity_times_mean_free_path_along_worst_axis_1e-16_ohm_m2": 23.8}, "structure": {"cell": {"a": 4.866, "c": 23.533}, "sites": [["Y", "6c", 0, 0, 0.1289], ["Y", "6c", 0, 0, 0.3799], ["Ru", "6c", 0, 0, 0.252], ["Au", "3a", 0, 0, 0]], "relaxed_in": "r²SCAN", "starting_structure": "a calculated one from the Alexandria database"}, "ground_state": {"method": "r²SCAN", "program": "dft", "energy_above_hull_meV_per_atom": 69, "magnetic_order": "none"}, "notes_on_the_results": {"notes": ["The plasma frequency is 3.30 eV in the ab plane and 2.92 along c, with a root mean square of 3.18. On their own k-mesh, these sums have 0.51 states per eV and atom at the Fermi level.", "The resistivity times λ is 19.8 × 10⁻¹⁶ Ω m² in the ab plane and 23.8 along c, with a harmonic mean of 21.0."]}, "run_times": {"this_property": ["r²SCAN single point with band energies, 2 runs (7 atoms, 256 k-points): 13 s (bands at 58 k-points) and 16 s (bands at 144 k-points) on 4 vCPUs (AMD EPYC).", "r²SCAN single point with band energies, 5 runs (7 atoms, 256 k-points): from 9 s (bands at 396 k-points) to 12 s (bands at 320 k-points) on 16 vCPUs (AMD EPYC), summing to 51 s.", "BoltzTraP2, band interpolation and Boltzmann transport, 4 runs (7 atoms, 4 bands): from 4 s (58 irreducible k-points) to 9 s (1,030 irreducible k-points) on 4 vCPUs (AMD EPYC), summing to 23 s.", "Together these used 17 vCPU-minutes."]}}